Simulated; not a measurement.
{"formula": "Ag4TiTe4", "space_group": "I-42m", "property": "lattice thermal conductivity", "of": {"temperature_K": 600}, "method": {"name": "the phonons' Boltzmann equation with three-phonon, four-phonon and isotope scattering, and wave-like tunnelling between branches, on forces from r²SCAN+rVV10", "program": "The DFT code, phono3py 4.13 and FourPhonon 1.3, with our own scripts for the force constants", "known_error": "In our tests near 300 K, some in PBEsol, crystals that were too anharmonic for this method or had imaginary modes came out at 0.3 to 4 times the measured value."}, "notes": ["The crystal is taken as perfectly ordered, and any mixing of its elements on one kind of site, as in a solid solution, would usually lower the conductivity, and greatly if their masses differ widely.", "An element's sites are numbered in the order in which the structure lists them.", "Wavevectors q are in the reciprocal axes of the conventional cell.", "The values leave out spin–orbit coupling.", "The remaining notes are on the crystal's structure and ground state.", "r²SCAN+rVV10 puts Cu's and Ag's filled d levels too high, so such a compound's gap is typically 0.6 to 1.1 eV too narrow, and can close.", "With spin–orbit coupling a gap in r²SCAN+rVV10 is usually too narrow, so it needn't be nearer the real one than the gap without."], "caution": "Some of these results are doubtful; see the notes after them.", "values": {"conductivity_W_per_m_K": null}, "structure": {"cell": {"a": 6.408, "c": 12.61}, "sites": [["Ag", "4c", 0, 0.5, 0], ["Ag", "4e", 0, 0, 0.2505], ["Ti", "2a", 0, 0, 0], ["Te", "8i", 0.2428, 0.2428, 0.1226]], "relaxed_in": "r²SCAN+rVV10", "starting_structure": "a calculated one, made by putting other elements into a structure from the Materials Project or the Crystallography Open Database and relaxing it with the learned potential PET-OMat"}, "ground_state": {"method": "r²SCAN+rVV10", "program": "dft", "energy_above_hull_meV_per_atom": 52, "magnetic_order": "none"}, "notes_on_the_results": {"notes": ["The conductivity isn't settled, since in displacements as large as thermal motion's at 600 K the cubic forces are 34.9% of the harmonic ones, and we trust force constants of the lattice at rest only up to 30%. The fitted force constants give no imaginary phonon.", "Its phonons' widths are on average 13.6% of their frequencies, where we trust this perturbation theory only up to 8%. Without four-phonon scattering, whose calculated rates are unsure once they are so high, the mean width would be 7.3%. The solution itself came to 0.34 W/(m K), as a mean over directions. That and the figures below may be far off, and count as no values. In our tests, crystals that were too anharmonic mostly came out at 0.4 to 0.9 times their measured conductivities, but CuI at 4 times. The force constants were fitted to the forces in 132 randomly displaced supercells, with Born charges found by perturbation theory with r²SCAN.", "By direction, the solution came to 0.37 W/(m K) in the plane of a and b, and 0.27 along c.", "The heat capacity is 1.43 MJ/(m³ K). In displacements as large as classical thermal motion's, the cubic forces are 35% of the harmonic ones. The strongest bonds set that figure, which says little of a loosely held atom. Over all the modes, most of which carry little heat, the phonons' widths are on average 13.6% of their frequencies, and would be 7.3% without four-phonon scattering. Four-phonon collisions make 51% of the scattering of those that carry the heat.", "Half of the heat is carried by phonons below 16 cm⁻¹, and nine tenths below 49, in a spectrum that reaches 260 and whose widest gap runs from 169 to 248. Half is carried by free paths of over 12 nm, in modes that hold 0.31% of the heat capacity. Half is carried by phonons that are faster than 1.3 km/s, and half by those that live longer than 9.6 ps. These medians follow whichever modes still carry the heat, so more scattering can raise them.", "By frequency, in steps of 10 cm⁻¹ from zero, the shares of the heat are 23, 38, 16, 8, 6, 2, 2 and 2%, with 4% above 80. By branch, counted from the lowest at each wavevector, the first 6 carry 26, 32, 19, 2, 4 and 7%, and the other 21 together 10%.", "These are the 8 modes with the largest shares of the heat on this mesh of 1,210 wavevectors, each with its number of equivalent wavevectors, its frequency, speed and lifetime, and their joint share: branch 2 at q = (1/11, 0, 0), ×4, 8 cm⁻¹, 1.7 km/s, 50 ps, 6.4%; branch 3 at q = (1/11, 0, 0), ×4, 14 cm⁻¹, 3.0 km/s, 15 ps, 6.3%; branch 2 at q = (1/11, 0, 1/5), ×8, 11 cm⁻¹, 1.5 km/s, 23 ps, 4.5%; branch 1 at q = (1/11, 0, 0), ×4, 6 cm⁻¹, 1.3 km/s, 60 ps, 4.3%; branch 3 at q = (0, 0, 1/5), ×2, 16 cm⁻¹, 3.0 km/s, 17 ps, 3.9%; branch 1 at q = (1/11, 0, 1/5), ×8, 9 cm⁻¹, 1.2 km/s, 33 ps, 3.8%; branch 2 at q = (1/11, 1/11, 0), ×4, 9 cm⁻¹, 1.3 km/s, 42 ps, 2.9%; branch 1 at q = (1/11, 1/11, 0), ×4, 9 cm⁻¹, 1.3 km/s, 35 ps, 2.5%. The modes nearest Γ also stand for the longer waves that the mesh misses, so their shares, and those of the lowest frequencies, depend on the mesh. The four-phonon rates are sampled at random, so the lifetime and share of a mode that is scattered mostly that way can be far off.", "It would be 77% higher without four-phonon scattering, the same with one isotope of each element, and the same by relaxation times, which treat every collision as resisting the flow. Tunnelling between modes gives 40% of it, or 0.13 W/(m K), which is left out of the shares of the heat above. Our own correction for the longest sound waves, which phono3py's mesh samples poorly, gives 10% of the conductivity. In grains of 100 nm, whose walls scatter every phonon, it is 0.30 W/(m K), or 88% as much. That includes 0.13 W/(m K) of tunnelling, which was calculated again with the walls' scattering added to the modes' widths. Of the heat in those grains, tunnelling aside, half is carried below 19 cm⁻¹ and nine tenths below 63, and the lowest three branches carry 71%. With tunnelling, the conductivity within such a grain is 0.33 W/(m K) along a, 0.33 along b and 0.24 along c. Tunnelling isn't calculated again for the mean values without four-phonon scattering and with one isotope of each element, but is held at 0.13 W/(m K).", "By the fitted force constants, the lowest optical mode at Γ is 28 cm⁻¹, moving the atoms mostly perpendicular to c, with 55% of its kinetic energy on Ag (28% on Ag2 and 27% on Ag1) and 45% on Te; and the lowest mode of the waves that double the cell, at q = (1/2, 1/2, 0), is 16 cm⁻¹, moving the atoms mostly perpendicular to c, with 51% of its kinetic energy on Ag (51% on Ag1) and 49% on Te. Under 40 cm⁻¹ the fit can be off by tens of cm⁻¹, and can hide a weak instability. A mode can be low because its atoms are heavy, so these shares needn't show which atom is held most loosely.", "At 600 K its phonons are strongly damped. Heat then also shifts their frequencies, which is left out, and can change the value by a third or more.", "A separate calculation of its harmonic spectrum, by frozen waves, found no imaginary mode at its own wavevectors."]}, "run_times": {"this_property": ["Drawing of randomly displaced supercells: 1 s on 4 vCPUs (AMD EPYC).", "r²SCAN+rVV10 single point, 136 runs: from 7 s (27 atoms, 9 k-points) to 31 s (45 atoms, 12 k-points) on 16 vCPUs (AMD EPYC), summing to 38 min.", "r²SCAN DFPT permittivity and Born charges with their ground state (9 atoms, 5×5×5 k-mesh, further k-points of its own for the field's response): 26 s on 16 vCPUs (AMD EPYC).", "phono3py and FourPhonon, phonon Boltzmann transport with three-phonon scattering and randomly sampled four-phonon processes, after a fit of force constants to given forces (9 atoms, 1,210 three-phonon q-points): 3.5 min on 16 vCPUs (AMD EPYC).", "Together these used 11 vCPU-hours."]}}